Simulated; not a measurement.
{"fragment": "BN", "formula": "BN", "face": "Al₃Sc(111)", "about": "Part of a survey of atoms and small clusters of C, B, Si and P, some with N or O, which a precursor or co-reactant might leave in the thermal atomic layer deposition of Al3Sc on itself. The slab was cut from the crystal at rev-vdW-DF2's lattice (a = 4.094 Å), and is 7.3 Å thick, with its lowest 50% of atoms held and Al and Sc outermost. In rev-vdW-DF2 it had the lowest surface energy of 9 endings of 5 low-index faces that aren't polar, each in its smallest cell, at chemical potentials midway between those of the film's equilibria with its two neighbouring solids. In rev-vdW-DF2's tests of this slab with Cl, CO and an adatom, a finer k-mesh than the energies' moved an energy of adsorption by up to 0.03 eV (2.3%), a wider cell (where the site was the same) by 0.04 eV (2.8%), and more held layers by 0.11 eV (7.6%), where the percentages are of those energies' mean size.", "method": "Plane-wave PAW DFT. rev-vdW-DF2 made the structures and vibrations, from starts that learned potentials proposed, and r²SCAN+rVV10, optB88-vdW and RPBE are single points on those structures. optB88-vdW is close kin to rev-vdW-DF2, so their agreement shows little, and RPBE has no dispersion, so it binds large fragments too weakly. A star marks what is adsorbed. Each fragment is alone in its cell on a clean face, where a film that grows is crowded and rough. Energies are electronic, with no zero-point energy unless they say so. The slab is Al48Sc16, with its lowest 32 atoms held, in a cell of 1.16 nm² by 22.5 Å, with a dipole correction. Its k-mesh is 2×2 shifted for structures and 3×3 shifted for energies, which are extrapolated from a Gaussian smearing of 0.2 eV. Each energy had a search for lower electronic states. rev-vdW-DF2's also tested for a magnet, and the other methods have spin only where it found one. Free molecules and solids were relaxed in rev-vdW-DF2 too, in cells and meshes of their own, and each method has one cutoff for them and the slab. Atoms count as bonded within 1.22 times the sum of their covalent radii plus 0.1 Å, and hollows of different stacking aren't told apart. Wavenumbers are with the slab held still, so by the reduced mass the stretch of a bond to one of its atoms is too low, by up to about half where that atom is much the lighter.", "search": "The learned potential PET-MAD relaxed 40 starts, which were made by docking it at random sites. It then tried 16 changes to the lowest. Another learned potential relaxed 48 more starts. DFT relaxed 5 of the proposed structures.", "known_errors": ["Against 9 binding energies of H, O and small molecules on Ru, Rh and Ir, derived from measurements, the mean absolute error was 0.33 eV (29% of the mean size) in rev-vdW-DF2, 0.49 (43%) in r²SCAN+rVV10, 0.33 (29%) in optB88-vdW and 0.29 (25%) in RPBE. In rev-vdW-DF2, all of them were too strong. RPBE's error is mostly that of NH₃ and two alkanes, which it binds too weakly or not at all. In rev-vdW-DF2, 7 differences between them of over 0.2 eV (0.61 on average) were 25% off, and 100% had the right sign. So rev-vdW-DF2 missed our pass mark (0.2 eV and 25%, with differences under 50% off and 85% right in sign). Trends between faces are barely tested. No measured case had a halogen, a precursor or a large ligand, or was on Mo or a compound.", "No measured case had B, Si, P, a bare cluster or a C–C scission, and the error in an energy of formation grows with each atom.", "A random 75 early fragments were searched again, about three times as hard and from another seed. In rev-vdW-DF2 that found a state over 0.1 eV lower (3% of a mean formation energy) in 6 of them, by at most 0.8 eV. The larger ones among them had had about 50 to 65 starts on PET-MAD, where later ones have 112."], "formation_energy_eV": {"reaction": "BH3(g) + NH3(g) → BN* + 3 H2(g)", "rev-vdW-DF2": -1.17, "r²SCAN+rVV10": -1.22, "optB88-vdW": -1.25, "RPBE": -0.45, "range": "0.80 eV, 78% of their mean size (0.08 eV without RPBE)", "signs": "agree"}, "in_rev-vdW-DF2": {"bonded": "B to 3 Al and 1 Sc; N to 2 Al and 1 Sc", "bonds_to_the_slab_Å": {"B1–Al(s)": [2.02, 2.3, 2.31], "B1–Sc(s)": [2.83], "N2–Al(s)": [1.94, 1.94], "N2–Sc(s)": [2.16]}, "own_bonds_Å": {"B1–N2": 1.39}, "bader_charge_e": -2.62, "bader_charges_e": {"B1": -0.2, "N2": -2.42}, "work_function_eV": {"clean": 4.43, "with_it": 4.35}, "d_band_centre_of_the_bonded_atoms_when_clean_eV": 1.94, "largest_move_of_a_slab_atom_Å": 0.47, "wavenumbers_cm-1": "231 261 322 453 548 1224", "poses_and_their_eV_above_it_on_the_structures_mesh": [["B to 3 Al and 1 Sc; N to 2 Al and 1 Sc", 0.0], ["B to 3 Al and 1 Sc; N to 2 Al and 1 Sc", 0.04], ["B to 3 Al; N to 2 Al and 1 Sc", 0.25]], "structure_Å": "B1 0.00 0.00 0.46; N2 0.00 1.39 0.48; Sc(s) -0.01 0.22 -2.37; Al(s) 0.00 -1.95 -0.09; Al(s) -1.84 1.26 -0.14; Al(s) 1.84 1.26 -0.13; Sc(s) 0.00 3.46 -0.15"}, "run_times": ["a search for a fragment's poses with the learned potential PET-MAD (66 atoms): 160 s on 16 vCPUs (Intel Xeon).", "relaxations with a learned potential, and not DFT (66 atoms): 4 s on one shared H100.", "rev-vdW-DF2 relaxation of a slab, 6 runs (64 to 66 atoms): 17 to 70 s each on 16 vCPUs (AMD EPYC, Intel Xeon).", "rev-vdW-DF2 single point on a slab, with a search for lower electronic states, 3 runs (64 to 66 atoms): 12 to 124 s each on 16 vCPUs (AMD EPYC).", "r²SCAN+rVV10 single point on a slab, with a search for lower electronic states, 2 runs (64 to 66 atoms): 69 to 100 s each on 16 vCPUs (AMD EPYC, Intel Xeon).", "optB88-vdW single point on a slab, with a search for lower electronic states, 2 runs (64 to 66 atoms): 29 to 53 s each on 16 vCPUs (AMD EPYC, Intel Xeon).", "RPBE single point on a slab, with a search for lower electronic states, 2 runs (64 to 66 atoms): 17 to 25 s each on 16 vCPUs (AMD EPYC).", "rev-vdW-DF2 force constants of an adsorbate by finite differences in the DFT code (66 atoms): 315 s on 16 vCPUs (Intel Xeon)."]}